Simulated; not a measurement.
{"formula": "Sc2CrSbO8", "space_group": "Cmmm", "property": "band gap", "method": {"name": "HSE06, without phonons or spin–orbit coupling, but for the values that name the coupling", "program": "dft", "known_error": "In our tests on 44 magnetic insulators of 3d metals, HSE06 missed the measured gap, mostly an edge of absorption, by 0.7 eV on average, and was usually too wide."}, "notes": ["The least direct gap is taken within one spin.", "HSE06 can hold up moments and open a false gap in a compound that is really a metal, as many with one d electron or a mixed valence are.", "That is with the moments along c, and is only an estimate, since a magnet's band edges may be other states in the two methods.", "Coordinates of k are in the reciprocal axes of the conventional cell.", "The remaining notes are on the crystal's structure and ground state.", "r²SCAN+U can choose the wrong magnetic order, or give one to a crystal that really has none."], "caution": "The crystal's structure or ground state is in some doubt; see the notes after the results.", "values": {"band_gap_eV": 1.57, "gap_type": "indirect", "valence_top_at": "Γ", "conduction_bottom_at": "zone-boundary point k = (0, 1, 0)", "least_direct_gap_eV": 1.71, "least_direct_gap_at": "Γ", "band_gap_with_spin_orbit_eV": 1.57, "sizes_of_the_largest_moments_within_atomic_spheres_μB": {"Cr": 1.04, "O": 0.12}}, "structure": {"cell": {"a": 6.514, "b": 6.727, "c": 6.159}, "sites": [["Sc", "4k", 0, 0, 0.2486], ["Cr", "2b", 0.5, 0, 0], ["Sb", "2c", 0.5, 0, 0.5], ["O", "4g", 0.2269, 0, 0], ["O", "4h", 0.2017, 0, 0.5], ["O", "8n", 0, 0.3141, 0.2423]], "relaxed_in": "r²SCAN+U (U = 1 eV on Cr)", "starting_structure": "a calculated one from the Alexandria database"}, "ground_state": {"method": "r²SCAN+U", "program": "dft", "energy_above_hull_meV_per_atom": 99, "band_gap_eV": 0.41, "band_gap_with_spin_orbit_eV": 0.41, "magnetic_order": "ferromagnetic", "kind_of_order_is_decided_in_this_method": false}, "notes_on_the_results": {"notes": ["Both edges belong to the majority spin.", "Spin–orbit coupling doesn't change the gap in r²SCAN+U on this structure, and so is taken not to change HSE06's.", "The remaining notes are on the crystal's structure and ground state.", "The magnetic order is undecided, since the lowest states are too close to rank with confidence.", "The gap depends on the order: in r²SCAN+U and on the same k-points, another state, with opposed spins and no net moment, has a gap that is 0.09 eV wider."]}, "run_times": {"this_property": ["HSE06 single point (12 atoms, 64 k-points, spin-polarised): 24 s on 16 vCPUs (AMD EPYC)."]}}